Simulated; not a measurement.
{"formula": "C42H30N2O2", "space_group": "P-1", "property": "electric field gradients and quadrupole couplings", "method": {"name": "r²SCAN+rVV10", "program": "dft", "known_error": "In our tests on 74 crystals, 83 quadrupole couplings of various elements lay typically 10% from the measured ones, and within 25% four times in five, though small ones can be far off."}, "notes": ["The gradients are for atoms at rest. Vzz is the tensor's principal value of largest size. A coupling is the size of eQVzz/h, for the isotope's tabulated quadrupole moment Q (Stone, IAEA, INDC(NDS)-0833, 2021). A site's number counts its element's sites in the structure's order.", "Our tests had no ²H, and no ¹⁴N in a molecule. Where water or a CH₃, NH₃ or NH₄ group turns, a measured coupling is an average, and can be far smaller."], "caution": "Some of these results are doubtful; see the notes after them.", "structure": {"cell": {"a": 5.758, "b": 9.178, "c": 14.482, "alpha": 71.84, "beta": 88.55, "gamma": 77.9}, "sites": [["C", "2i", 0.017, 0.2813, 0.0332], ["C", "2i", 0.052, 0.6158, 0.6403], ["C", "2i", 0.0606, 0.2997, 0.7601], ["C", "2i", 0.0794, 0.1405, 0.8081], ["C", "2i", 0.0898, 0.3285, 0.4283], ["C", "2i", 0.1085, 0.3224, 0.184], ["C", "2i", 0.1312, 0.6198, 0.8067], ["C", "2i", 0.181, 0.2719, 0.1046], ["C", "2i", 0.2188, 0.5505, 0.7252], ["C", "2i", 0.2225, 0.6607, 0.9572], ["C", "2i", 0.2443, 0.3722, 0.7691], ["C", "2i", 0.2489, 0.0894, 0.5592], ["C", "2i", 0.2578, 0.2449, 0.5066], ["C", "2i", 0.2808, 0.0535, 0.866], ["C", "2i", 0.2965, 0.6127, 0.8774], ["C", "2i", 0.3875, 0.7841, 0.3953], ["C", "2i", 0.3952, 0.9388, 0.3476], ["C", "2i", 0.4199, -0.0017, 0.6311], ["C", "2i", 0.4482, 0.2838, 0.8257], ["C", "2i", 0.4389, 0.3098, 0.5328], ["C", "2i", 0.4659, 0.1253, 0.8743], ["H", "2i", 0.0639, 0.9158, 0.199], ["H", "2i", 0.0749, 0.244, 0.9708], ["H", "2i", 0.0975, 0.6309, 0.2841], ["H", "2i", 0.1073, 0.0404, 0.5413], ["H", "2i", 0.2387, 0.3179, 0.2383], ["H", "2i", 0.2429, 0.7343, 0.381], ["H", "2i", 0.2919, 0.9302, 0.9039], ["H", "2i", 0.2564, 1.0123, 0.294], ["H", "2i", 0.3538, 0.6537, 0.0117], ["H", "2i", 0.3678, 0.2258, 0.0985], ["H", "2i", 0.4127, 0.8769, 0.6683], ["H", "2i", 0.3753, 0.9426, 0.0814], ["H", "2i", 0.407, 0.6603, 0.1688], ["H", "2i", 0.4832, 0.5695, 0.8698], ["H", "2i", 0.5041, 0.5462, 0.6479], ["O", "2i", 0.4446, 0.5886, 0.7004], ["N", "2i", 0.4462, 0.4648, 0.4792]], "relaxed_in": "r²SCAN+rVV10", "starting_structure": "a measured one from the Crystallography Open Database"}, "values": {"sites": {"C1": {"Vzz_1e21_V_per_m2": 3.08, "asymmetry": 0.07}, "C2": {"Vzz_1e21_V_per_m2": -2.16, "asymmetry": 0.13}, "C3": {"Vzz_1e21_V_per_m2": 2.84, "asymmetry": 0.1}, "C4": {"Vzz_1e21_V_per_m2": 3.04, "asymmetry": 0.14}, "C5": {"Vzz_1e21_V_per_m2": -2.07, "asymmetry": 0.26}, "C6": {"Vzz_1e21_V_per_m2": 2.9, "asymmetry": 0.09}, "C7": {"Vzz_1e21_V_per_m2": 2.39, "asymmetry": 0.85}, "C8": {"Vzz_1e21_V_per_m2": 3.01, "asymmetry": 0.14}, "C9": {"Vzz_1e21_V_per_m2": 2.55, "asymmetry": 0.6}, "C10": {"Vzz_1e21_V_per_m2": 2.92, "asymmetry": 0.19}, "C11": {"Vzz_1e21_V_per_m2": 2.55, "asymmetry": 0.66}, "C12": {"Vzz_1e21_V_per_m2": 2.75, "asymmetry": 0.31}, "C13": {"Vzz_1e21_V_per_m2": 1.97, "asymmetry": 0.98}, "C14": {"Vzz_1e21_V_per_m2": 3.04, "asymmetry": 0.06}, "C15": {"Vzz_1e21_V_per_m2": 2.85, "asymmetry": 0.08}, "C16": {"Vzz_1e21_V_per_m2": 3.01, "asymmetry": 0.23}, "C17": {"Vzz_1e21_V_per_m2": 3.14, "asymmetry": 0.06}, "C18": {"Vzz_1e21_V_per_m2": 3.51, "asymmetry": 0.02}, "C19": {"Vzz_1e21_V_per_m2": 2.81, "asymmetry": 0.1}, "C20": {"Vzz_1e21_V_per_m2": -2.18, "asymmetry": 0.48}, "C21": {"Vzz_1e21_V_per_m2": 2.97, "asymmetry": 0.15}, "H1": {"Vzz_1e21_V_per_m2": 2.89, "asymmetry": 0.05, "isotope": "2H", "quadrupole_coupling_size_MHz": 0.2, "highest_NQR_line_MHz": 0.152}, "H2": {"Vzz_1e21_V_per_m2": 2.86, "asymmetry": 0.06, "isotope": "2H", "quadrupole_coupling_size_MHz": 0.198, "highest_NQR_line_MHz": 0.151}, "H3": {"Vzz_1e21_V_per_m2": 2.85, "asymmetry": 0.07, "isotope": "2H", "quadrupole_coupling_size_MHz": 0.197, "highest_NQR_line_MHz": 0.151}, "H4": {"Vzz_1e21_V_per_m2": 2.93, "asymmetry": 0.06, "isotope": "2H", "quadrupole_coupling_size_MHz": 0.202, "highest_NQR_line_MHz": 0.155}, "H5": {"Vzz_1e21_V_per_m2": 2.78, "asymmetry": 0.07, "isotope": "2H", "quadrupole_coupling_size_MHz": 0.192, "highest_NQR_line_MHz": 0.147}, "H6": {"Vzz_1e21_V_per_m2": 2.88, "asymmetry": 0.05, "isotope": "2H", "quadrupole_coupling_size_MHz": 0.199, "highest_NQR_line_MHz": 0.152}, "H7": {"Vzz_1e21_V_per_m2": 2.89, "asymmetry": 0.06, "isotope": "2H", "quadrupole_coupling_size_MHz": 0.2, "highest_NQR_line_MHz": 0.153}, "H8": {"Vzz_1e21_V_per_m2": 2.86, "asymmetry": 0.06, "isotope": "2H", "quadrupole_coupling_size_MHz": 0.198, "highest_NQR_line_MHz": 0.151}, "H9": {"Vzz_1e21_V_per_m2": 2.87, "asymmetry": 0.05, "isotope": "2H", "quadrupole_coupling_size_MHz": 0.199, "highest_NQR_line_MHz": 0.151}, "H10": {"Vzz_1e21_V_per_m2": 2.92, "asymmetry": 0.06, "isotope": "2H", "quadrupole_coupling_size_MHz": 0.202, "highest_NQR_line_MHz": 0.154}, "H11": {"Vzz_1e21_V_per_m2": 2.77, "asymmetry": 0.06, "isotope": "2H", "quadrupole_coupling_size_MHz": 0.191, "highest_NQR_line_MHz": 0.146}, "H12": {"Vzz_1e21_V_per_m2": 2.86, "asymmetry": 0.06, "isotope": "2H", "quadrupole_coupling_size_MHz": 0.197, "highest_NQR_line_MHz": 0.151}, "H13": {"Vzz_1e21_V_per_m2": 2.88, "asymmetry": 0.04, "isotope": "2H", "quadrupole_coupling_size_MHz": 0.199, "highest_NQR_line_MHz": 0.151}, "H14": {"Vzz_1e21_V_per_m2": 2.9, "asymmetry": 0.05, "isotope": "2H", "quadrupole_coupling_size_MHz": 0.2, "highest_NQR_line_MHz": 0.153}, "H15": {"Vzz_1e21_V_per_m2": 3.44, "asymmetry": 0.16, "isotope": "2H", "quadrupole_coupling_size_MHz": 0.238, "highest_NQR_line_MHz": 0.188}, "O": {"Vzz_1e21_V_per_m2": -17.2, "asymmetry": 0.95, "isotope": "17O", "quadrupole_coupling_size_MHz": 10.7, "highest_NQR_line_MHz": 2.85}, "N": {"Vzz_1e21_V_per_m2": -10.0, "asymmetry": 0.24, "Vzz_axis": "at 62° to its shortest bond (to N)", "isotope": "14N", "quadrupole_coupling_size_MHz": 4.95, "highest_NQR_line_MHz": 4.0}}}, "ground_state": {"method": "r²SCAN+rVV10", "program": "dft", "energy_above_hull_meV_per_atom": 259, "magnetic_order": "none"}, "notes_on_the_results": {"notes": ["By Löwdin's projections, N's p orbital along the axis of Vzz holds 1.53 electrons, and the two across it 1.08 each on average. These counts move charge from anions to cations, so they compare only between sites with like neighbours, and to about 0.03 electron. In our tests such counts followed large changes of a gradient, but not always those of about 10%.", "Where the asymmetry is near 1, Vzz's sign and axis say little.", "The remaining notes are on the crystal's structure and ground state.", "In our tests on crystals of molecules, so narrow a gap in r²SCAN+rVV10 was typically 25 to 40% narrower than HSE06's, which may itself be too narrow."]}, "run_times": {"this_property": ["r²SCAN+rVV10 single point with electric field gradients (76 atoms, 64 k-points): 20 s on 16 vCPUs (AMD EPYC).", "r²SCAN+rVV10 single point (76 atoms, 64 k-points): 35 s on 16 vCPUs (AMD EPYC).", "Together these used 15 vCPU-minutes."]}}